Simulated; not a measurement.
{"formula": "Sc6FeP2", "space_group": "Pmc2_1", "property": "orbital make-up of the electronic states", "method": {"name": "r²SCAN, with Löwdin's projections of the states", "program": "our DFT code", "known_error": "In our tests on 61 crystals, our DFT code and VASP agreed within 0.05 eV on a centre and 1 point on a share nine times in ten, but another choice of orbitals often changes a share by 10 to 60% of itself, and typically moves a centre by 0.1 eV, or by 0.3 for an early metal's d and 0.7 for a metal's p."}, "notes": ["Our DFT code projects the states on free atoms' orbitals, made orthogonal by Löwdin's method, and our own script averages over energy, so counts and shares are approximate.", "A shell's centre is the mean energy of the middle 80% of its filled states, over all its element's atoms, and its marks are the means around their 10% and 90% points. Its count includes its share of the bonds, so a formally empty shell has one too.", "Energies are from the Fermi level, and states are counted down to −12 eV, or −17 for Sc 3d and P 3p. A shell may have gaps between its marks, so its centre is a mean and needn't be a level. Weight in a distant band can pull a mark far out, and the centre too.", "Densities of states are of both spins, and are converged to about 5%, except beside narrow peaks and in dips. Those at the Fermi level are averaged over about 0.1 eV, so beside a steep edge they take in its tail.", "The rest of the states lies in shells that aren't named, such as most elements' outer s, or in no orbital, as between the atoms. Most metals' empty p shells aren't projected on, so their neighbours' counts and shares take in part of that weight.", "The d shell of Sc is wide enough to take in part of the neighbours' states, so its weight in the filled states and at the Fermi level can be too high.", "The remaining notes are on the crystal's structure and ground state.", "r²SCAN puts the magnetic metals Cr, Fe and Co too low in energy beside many of their compounds, so one that has been made can seem unstable, most of all where that element is among its competing phases.", "r²SCAN can give a metal moments that are too large, or that the real one lacks, and can choose the wrong order."], "values": {"filled_shells": {"Sc 3d": {"electrons_per_atom": 1.9, "centre_eV": -1.83, "lower_mark_eV": -4.7, "upper_mark_eV": -0.3}, "Fe 3d": {"electrons_per_atom": 6.8, "centre_eV": -2.41, "lower_mark_eV": -3.1, "upper_mark_eV": -1.0}, "P 3p": {"electrons_per_atom": 4.2, "centre_eV": -3.8, "lower_mark_eV": -5.0, "upper_mark_eV": -2.3}}, "states_at_the_fermi_level_per_eV_per_atom": 0.58, "mean_states_per_eV_per_atom_in_ranges_from_the_fermi_level": {"−1.5 to 0 eV": 0.69, "−0.3 to 0 eV": 0.56, "0 to 0.3 eV": 0.88, "0 to 1.5 eV": 1.0}, "shares_at_the_fermi_level_percent": {"Sc 3d": 76, "Fe 3d": 12, "P 3p": 3, "the rest": 9}, "states_at_the_fermi_level_per_eV_per_atom_of_its_element": {"Sc 3d": 0.66, "Fe 3d": 0.62, "P 3p": 0.072}}, "structure": {"cell": {"a": 3.865, "b": 12.363, "c": 7.185}, "sites": [["Sc", "2a", 0, 0.0407, 0], ["Sc", "2a", 0, 0.2503, 0.37], ["Sc", "2a", 0, 0.4557, 0.9904], ["Sc", "2b", 0.5, 0.1281, 0.6673], ["Sc", "2b", 0.5, 0.2473, 0.0368], ["Sc", "2b", 0.5, 0.3739, 0.6578], ["Fe", "2a", 0, 0.2593, 0.7962], ["P", "2b", 0.5, 0.0824, 0.2919], ["P", "2b", 0.5, 0.4165, 0.2839]], "relaxed_in": "r²SCAN", "starting_structure": "a calculated one from the Alexandria database"}, "ground_state": {"method": "r²SCAN", "program": "our DFT code", "energy_above_hull_meV_per_atom": 57, "magnetic_order": "ferrimagnetic"}, "notes_on_the_results": {"notes": ["Within 1.5 eV of the Fermi level the density of states, per eV and atom and averaged over about 0.1 eV, is highest (1.44) at +0.35 eV. It stays above half of that from +0.12 to +1.38 eV. Within 1.5 eV of the Fermi level it is lowest (0.41) at −0.40 eV.", "The remaining notes are on the crystal's structure and ground state.", "The crystal's relaxation began in space group P-62m with 9 atoms in the primitive cell, and didn't keep that symmetry."]}, "run_times": {"this_property": ["Our DFT code, r²SCAN single point with density of states (36 atoms, 135 k-points, 459-point k-mesh for the density of states, spin-polarised): 20 min on 16 vCPUs (AMD EPYC)."]}}